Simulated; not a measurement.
{"formula": "NaAcTi2O6", "space_group": "Imm2", "property": "refractive index and optical absorption", "method": {"name": "r²SCAN by independent particles, moved to HSE06's gap, without excitons, local fields, phonons or spin–orbit coupling", "program": "dft", "known_error": "In our tests on 54 crystals with direct gaps over 1.2 eV, it missed the refractive index measured below the gap by 3% on average, while Abbe numbers were about a quarter too high, and absorption near the edge was often only half the measured."}, "notes": ["The onsets share the error of HSE06's gap. In our tests on 25 oxides of early transition metals to which it gave 2 to 4 eV, HSE06 missed the measured gap, mostly an edge of absorption, by 0.4 eV on average, and was usually too wide.", "The remaining notes are on the crystal's structure and ground state.", "The gap in r²SCAN is typically 20 to 30% too narrow, by our tests."], "values": {"refractive_index_at_long_wavelengths": 2.23, "electronic_permittivity": 4.98, "refractive_index_at_589_nm": 2.32, "refractive_index_at_589_nm_by_polarisation": {"along a": 2.32, "along b": 2.33, "along c": 2.31}, "birefringence_at_long_wavelengths": 0.014, "birefringence_at_589_nm": 0.019, "abbe_number": 19, "onset_of_direct_absorption_at_1_per_μm_eV": 3.7, "onset_above_band_gap_eV": 0.21, "onset_of_direct_absorption_at_10_per_μm_eV": 4.06, "direct_absorption_at_589_nm_per_μm": 0, "efficiency_of_an_ideal_solar_cell_0.5_μm_thick_by_direct_absorption_percent": 0.7}, "structure": {"cell": {"a": 5.534, "b": 7.784, "c": 5.531}, "sites": [["Na", "2a", 0, 0, 0], ["Ac", "2b", 0, 0.5, 0.0026], ["Ti", "4d", 0, 0.249, 0.4983], ["O", "2a", 0, 0, 0.5487], ["O", "2b", 0, 0.5, 0.4821], ["O", "8e", 0.2484, 0.2335, 0.2617]], "relaxed_in": "r²SCAN", "starting_structure": "a guess, made by putting other elements into another crystal's structure, and relaxing or resizing it with learned potentials"}, "ground_state": {"method": "r²SCAN", "program": "dft", "energy_above_hull_meV_per_atom": 14, "magnetic_order": "none"}, "notes_on_the_results": {"notes": ["Every transition is moved up by 1.09 eV, which makes the least direct gap 3.49 eV, as in HSE06. That is also its band gap, to within 0.02 eV.", "The transition across r²SCAN's least direct gap, at Γ, is weak: its Kane energy 2|p|²/m is 0.05 eV, as a mean over polarisations (0.00 along a, 0.05 along b and 0.09 along c). That is summed over the 2 transitions within about 0.03 eV of the lowest. The first transition at that point whose mean Kane energy is 1 eV or more lies 0.38 eV higher.", "Some polarisation reaches 1 per μm at 3.65 eV, and at 3.74 eV all of them do, a spread of 0.09 eV. By axis, it is first reached at 3.65 eV along a, 3.71 eV along b and 3.74 eV along c.", "Up to 10 eV, the mean ε₂, smoothed by 0.1 eV, has a peak of 8.8 at 5.8 eV.", "The remaining notes are on the crystal's structure and ground state.", "The crystal's relaxation began in space group Pmn2_1 with 20 atoms in the primitive cell, and ended within 0.03 Å of the higher symmetry of space group Imm2.", "The crystal lies 14 meV per atom above another structure of this formula, one from our own calculations in space group Amm2."]}, "run_times": {"this_property": ["HSE06 single point with band energies (10 atoms, 4×4×4 k-mesh, bands at 3 k-points): 24 s on 16 vCPUs (Intel Xeon).", "r²SCAN single point with independent-particle optics, 2 runs (10 atoms, 5×5×5 k-mesh): 75 s (1 k-point for the optics, 37 empty bands) and 4.1 min (50 empty bands, k·p interpolation between the k-points) on 4 vCPUs (Intel Xeon).", "Together these used 28 vCPU-minutes."]}}